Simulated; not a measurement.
{"property": "core-level binding energies and their shifts (XPS)", "surface": "bare Ru(0001)", "species": "MeNH2 (methylamine), adsorbed whole. Its N is bonded to 1 Ru of the surface.", "structure_from": "r²SCAN+rVV10 in our DFT code relaxed it, after a search with a learned potential. It's the lowest structure found in which the adsorbate stays whole, and its reactions, which may lead lower, weren't searched for. In that functional it lies at -1.52 eV from the clean slab and the free adsorbate.", "series": ["Core levels after adsorption of ammonia and the methylamines on bare Ru(0001), changing the number of methyl groups", "Core levels after adsorption of ammonia and the primary amines, RNH2, on bare Ru(0001), changing the group R", "Core levels after adsorption of MeNH2 on the close-packed faces of bare metals, changing the metal", "Core levels after adsorption of MeNH2 on the metals, nitrides and oxides that meet in selective deposition, changing the surface", "Core levels after adsorption of MeNH2 on Ru(0001), changing how the surface is ended"], "slab": "The slab was cut from the bulk crystal, with 4 atomic layers. The lowest 2 are held at the bulk's places. Here its cell has 64 Ru, C, N and 5 H in all, on 1.01 nm², which makes 0.99 of the added species per nm².", "definition": "A binding energy is the energy that takes one electron out of that atom's core shell, with the other electrons relaxed and the nuclei held, as in the main line of an X-ray photoelectron spectrum (XPS). It counts from the Fermi level. For a shift from a gas, the clean face's work function is added. A shift is this line less the other, so that a positive one is a higher binding energy. Its initial-state part is the change in the depth of the shell's Kohn–Sham level without a hole, and its final-state part is the rest, which is negative where the hole is better screened. Satellites, multiplets and vibrations are left out.", "method": "Plane-wave PAW DFT in VASP 6.6.1, in r²SCAN, RPBE and PBEsol, all on that one structure, with a cutoff of 450 eV, real-space projectors, Gaussian smearing of 0.15 eV, a shifted 3×3 mesh, and the Coulomb kernel cut off across the vacuum. The PAW files are Ru, C, N_GW and H. Each energy is the difference of two self-consistent total energies, with and without the hole (ΔSCF). The hole is spherical and has no spin, and the rest of the core is frozen. The runs have no spin. The electron goes to the Fermi level. Our own classical correction, for a charge and its mirror image with the calculated dipole, takes out the repulsion of the hole's periodic images. Charges are Bader's, from critic2, and count the hole's own. They're only a rough guide to a shift, since a hole makes its atom's basin swell, and the border between two atoms of one element moves easily. So a species' gain of Bader electrons overstates what the hole draws from the slab, most of all where its atom is bonded to the surface. A bond here is a distance within about 0.4 Å of the sum of two covalent radii.", "scale": "The calculation gives only differences, so each functional is made to match one measured line of each element, which no shift depends on: N 1s at 405.52 eV in NH3 gas (as given by Jana and Herbert, 2023); C 1s at 290.84 eV in CH4 gas (as given by Wang and Chong, 2025); Ru 3d5/2 at 280 eV from the Fermi level in ruthenium (as given by the X-Ray Data Booklet).", "known_errors": "Our lab check was on faces of metals, clean and with atoms or small molecules. r²SCAN missed 19 measured shifts of the substrate's own top atoms by 0.07 eV on average, or 20% of their mean size (RPBE by 0.06 eV and PBEsol by 0.06 eV), and by 0.1 at most, and had the right sign in 15 of the 15 of 0.2 eV or more. It missed 34 binding energies by 0.20 eV on average, or 0.05% (RPBE by 0.26 eV and PBEsol by 0.27 eV), and by 0.7 at most. In a change of those from one species or surface to another it missed by 0.29 eV, or 23% of the changes' mean size. That met our own marks. It had no case like this one, with such a species on this sort of substrate, so these values' errors may be larger. On the molecules by which we chose the PAW files, r²SCAN's shifts differed on average from those of all-electron PySCF, whose whole core relaxes, by 0.04 eV for N (1%; 8 molecules; 0.02 eV in the final-state part alone), 0.05 eV for C (1%; 10 molecules; 0.03 eV in the final-state part alone) and 0.34 eV for Ru (5%; 3 molecules; 0.07 eV in the final-state part alone). In tests on Al, Cu or Ru, a line moved by 0.02 eV on average and 0.07 at most with the holes twice as far apart, at the same coverage (6 holes, in PBEsol); by 0.01 eV on average and 0.02 at most with a finer k-mesh (6 holes, in PBEsol); by 0.04 eV on average and 0.14 at most with a cutoff of 600 eV and exact projectors (6 holes, in r²SCAN). At the top of a tall species the holes' distance moved one by 0.11 eV. No thicker slab of a metal was tested. No shift of a surface species from a free molecule was checked against measurements, and such a one also has the error of the face's vacuum level. The lines are for this coverage, and include the field of the species in the other cells. In three PBEsol tests outside metals, a quarter of the coverage moved a line by 0.14 to 0.37 eV, or 14 to 27% of the species' change to the vacuum level. A line also depends on its structure: bonds 0.02 Å shorter moved one molecule's Hf 4f by 0.22 eV.", "substrate": {"about": "Its own lines are of a hole in a supercell of 96 atoms of the bulk crystal, at the slab's calculated lattice. The scales' crystals have lattices of their own, so even a pure metal's line can differ a little from the one that sets its scale.", "binding_energy_eV": {"Ru 3d5/2": {"r²SCAN": 279.99, "RPBE": 280.0, "PBEsol": 279.99}}, "clean_face's_work_function_eV": {"r²SCAN": 5.05, "RPBE": 4.87, "PBEsol": 5.17}, "work_function_with_the_species_in_r²SCAN_eV": 4.1}, "lines": [{"line": "N 1s", "atom": "N1", "which_is": "N in MeNH2, bonded to 2 H and C, and to Ru of the surface", "atoms_like_it_with_itself": 1, "bond_lengths_ang": {"H": [1.02, 1.02], "C": [1.48], "surface Ru": [2.2]}, "height_over_the_clean_face's_outermost_heavy_atom_ang": 2.3, "binding_energy_eV": {"r²SCAN": 399.83, "RPBE": 399.83, "PBEsol": 399.81}, "shifts": [{"from": "free MeNH2's N bonded to 2 H and C", "eV": {"r²SCAN": -0.22, "RPBE": -0.38, "PBEsol": -0.16}, "initial-state_part_in_r²SCAN_eV": 3.12, "final-state_part_in_r²SCAN_eV": -3.34}], "in_r²SCAN": {"bader_charge_without_and_with_the_hole_e": [-1.16, -1.28], "species'_gain_of_bader_electrons_with_the_hole": 0.48, "correction_for_the_hole's_images_already_included_eV": -0.02}}, {"line": "C 1s", "atom": "C2", "which_is": "C in MeNH2, bonded to 3 H and N", "atoms_like_it_with_itself": 1, "bond_lengths_ang": {"H": [1.09, 1.09, 1.09], "N": [1.48]}, "height_over_the_clean_face's_outermost_heavy_atom_ang": 3.0, "binding_energy_eV": {"r²SCAN": 285.7, "RPBE": 285.67, "PBEsol": 285.55}, "shifts": [{"from": "free MeNH2's C bonded to 3 H and N", "eV": {"r²SCAN": -0.86, "RPBE": -1.03, "PBEsol": -0.89}, "initial-state_part_in_r²SCAN_eV": 1.79, "final-state_part_in_r²SCAN_eV": -2.65}], "in_r²SCAN": {"bader_charge_without_and_with_the_hole_e": [0.31, -0.82], "species'_gain_of_bader_electrons_with_the_hole": 0.41, "correction_for_the_hole's_images_already_included_eV": -0.06}}, {"line": "Ru 3d5/2", "atom": "Ru3", "which_is": "surface Ru bonded to 9 Ru, and to N of the species", "atoms_like_it_with_itself": 1, "bond_lengths_ang": {"Ru": "2.62 to 2.73", "species N": [2.2]}, "height_over_the_clean_face's_outermost_heavy_atom_ang": 0.1, "binding_energy_eV": {"r²SCAN": 279.85, "RPBE": 279.85, "PBEsol": 279.87}, "shifts": [{"from": "the substrate's own line", "eV": {"r²SCAN": -0.15, "RPBE": -0.15, "PBEsol": -0.12}, "initial-state_part_in_r²SCAN_eV": -0.13, "final-state_part_in_r²SCAN_eV": -0.02}], "in_r²SCAN": {"bader_charge_without_and_with_the_hole_e": [0.11, -0.18], "correction_for_the_hole's_images_already_included_eV": 0.0}}], "agreement_of_the_functionals": {"shifts_whose_sign_they_agree_on": 3, "shifts_whose_sign_they_disagree_on": 0, "their_mean_span": "0.14 eV, or 34% of the shifts' mean size"}, "clean_face's_top_atoms'_binding_energies_in_r²SCAN_eV": ["Ru bonded to 9 Ru, 0.0 Å deep: 279.65", "Ru bonded to 12 Ru, 2.0 Å deep: 280.16"], "structure": {"about": "In Å, with z along the outward normal. The atoms with lines are numbered, and the rest of the species and the slab's nearest atoms follow.", "cell_ang": [[10.788, 0.0, 0.0], [-5.394, 9.343, 0.0], [0.0, 0.0, 21.0]], "atoms": ["N1 0.00 0.00 0.00", "C2 0.00 1.26 0.77", "Ru3 0.00 0.06 -2.20", "H 0.88 1.84 0.50", "H -0.89 1.84 0.50", "H 0.00 1.07 1.84", "H -0.81 -0.56 0.25", "H 0.82 -0.56 0.25", "Ru -1.35 0.83 -4.31", "Ru 1.35 0.83 -4.31", "Ru 0.00 -1.51 -4.31", "Ru -2.72 0.05 -2.27", "Ru -1.37 2.40 -2.27", "Ru 2.72 0.05 -2.27", "Ru 1.37 2.41 -2.27", "Ru -1.36 -2.31 -2.27", "Ru 1.36 -2.31 -2.27"]}, "run_times": ["the ground state of a slab in VASP, in PBEsol and then RPBE and then r²SCAN (71 atoms): 1,149 s on 16 vCPUs (Intel Xeon).", "a core hole of a slab in VASP, in PBEsol and then RPBE and then r²SCAN, 3 runs (71 atoms): 1,408 to 1,769 s each on 16 vCPUs (AMD EPYC)."]}